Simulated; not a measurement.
{"formula": "TbScO3", "space_group": "Pnma", "property": "relaxed structure and ground state", "method": {"name": "LDA", "program": "our DFT code", "in_general": "The crystal is relaxed with density functional theory in our DFT code, a plane-wave PAW code, using LDA, the local density approximation, with spin. DFT starts from a learned potential's guess (PET-MAD or PET-OMat) where that lies near the starting structure, and from the starting structure too where the guess goes far. A few collinear magnetic orders are tried wherever a moment survives, and the relaxation keeps the starting symmetry unless such an order lowers it. All this is at 0 K, for perfectly ordered crystals, without zero-point energy, spin–orbit coupling, a Hubbard U or long-range dispersion forces.", "caveats": ["Holding 4f in the core can leave false steps in formation energy against La and Lu, which keep it in the valence. We haven't measured them in LDA. A frozen 4f shell overstates the lanthanides' contraction. In our r²SCAN tests against measured cells, insulators' volumes were typically 2% too large with Pr or Nd and 1 to 2% too small with Dy to Tm, against 0.5% too large with Y, La or Lu.", "Tb's filled 4f level can really lie above the anions' bands, and narrow the gap greatly. Tb₂O₃'s measured optical gap is 3.8 eV (quoted by Gillen et al., arXiv:1208.0503), while in our test HSE06 gave 5.1 with that shell frozen.", "Its PAW files were made for PBE, and in tests two programs' LDA formation energies typically differed by 0.01 eV per atom, and by 0.02 in oxides.", "Our PAW files hold the 4f electrons of Tb in the core, as those of a trivalent ion, so its 4f moments and levels are left out unless a method treats that shell by name."]}, "notes": ["Tb is calculated as trivalent, with its 4f electrons held in the core, so their moment and levels are left out. Its PAW file is pslibrary's, regenerated by Quantum ESPRESSO 7.5's atomic code with an added f projector that was set by agreement with VASP.", "Holding 4f in the core can leave false steps in formation energy against La and Lu, which keep it in the valence. We haven't measured them in LDA. A frozen 4f shell overstates the lanthanides' contraction. In our r²SCAN tests against measured cells, insulators' volumes were typically 2% too large with Pr or Nd and 1 to 2% too small with Dy to Tm, against 0.5% too large with Y, La or Lu. Tb's filled 4f level can really lie above the anions' bands, and narrow the gap greatly. Tb₂O₃'s measured optical gap is 3.8 eV (quoted by Gillen et al., arXiv:1208.0503), while in our test HSE06 gave 5.1 with that shell frozen."], "values": {"volume_Å3_per_atom": 11.78, "density_g_per_cm3": 7.1, "formation_energy_eV_per_atom": -3.92, "band_gap_eV": 4.52, "least_direct_gap_eV": 4.52, "magnetic_order_without_4f_moments": "none"}, "structure": {"cell": {"a": 5.656, "b": 7.78, "c": 5.356}, "sites": [["Tb", "4c", 0.0651, 0.25, 0.4796], ["Sc", "4a", 0, 0, 0], ["O", "4c", 0.4472, 0.25, 0.6271], ["O", "8d", 0.1946, 0.5663, 0.6917]], "relaxed_in": "LDA", "starting_structure": "a measured one from the Crystallography Open Database", "before_relaxation": {"space_group": "Pnma", "cell": {"a": 5.729, "b": 7.917, "c": 5.465}, "sites": [["Tb", "4c", 0.0595, 0.25, 0.4836], ["Sc", "4a", 0, 0, 0], ["O", "4c", 0.4449, 0.25, 0.6202], ["O", "8d", 0.2007, 0.5564, 0.6918]]}}, "measured": ["Measured at an unlisted temperature: a = 5.729 Å, b = 7.917 Å and c = 5.465 Å (Liferovich and Mitchell, Journal of Solid State Chemistry 177, 2188, 2004; COD 1534045). The relaxed volume is 4.9% smaller. In the measured cell, the relaxed fractional coordinates put every atom within 0.09 Å of its measured place."], "notes_on_the_results": {"notes": ["Relaxed TbScO₃: space group Pnma, 20 atoms in the primitive cell, 11.78 Å³ per atom, 7.10 g/cm³", "Neighbours: Tb has 8 O (6 at 2.21 to 2.50 and 2 at 2.81 Å) [1 more O at 3.32 Å]. Sc has 6 O (2 at 2.05, 2 at 2.07 and 2 at 2.08 Å) [ScO₆ octahedron]. O1 has 2 Sc at 2.08 Å and 2 Tb at 2.21 and 2.30 Å. O2 has 2 Sc at 2.05 and 2.07 Å and 3 Tb (1 at 2.25, 1 at 2.50 and 1 at 2.81 Å). The shortest Tb–Sc distance is 3.14 Å, Tb–Tb 3.75 Å and Sc–Sc 3.89 Å.", "Formation energy: −3.920 eV per atom, from hcp Tb (space group P6_3/mmc), hcp Sc (space group P6_3/mmc) and O₂ molecules.", "Magnetism: no moments survive from a start with parallel spins. Tb's 4f moment is left out, since its 4f electrons are held in the core.", "Band gap (LDA): 4.52 eV, direct, at Γ."]}, "run_times": {"this_calculation": ["Our DFT code, LDA single point, 2 runs (20 atoms): 10 s (36 k-points, spin-polarised) and 11 s (180 k-points) on 4 vCPUs (AMD EPYC).", "Our DFT code, LDA relaxation (20 atoms, 36 k-points, 7 steps): 26 s on 4 vCPUs (AMD EPYC).", "Our DFT code, LDA single point with band energies, 2 runs (20 atoms, 36 k-points): 4 s (bands at 4 k-points) and 15 s (bands at 72 k-points) on 4 vCPUs (AMD EPYC).", "Together these used 4.4 vCPU-minutes."]}}